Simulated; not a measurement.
{"formula": "Sc2GeP", "space_group": "R-3m", "property": "electric field gradients and quadrupole couplings", "method": {"name": "r²SCAN", "program": "dft", "known_error": "In our tests on 74 crystals, 83 quadrupole couplings of various elements lay typically 10% from the measured ones, and within 25% four times in five, though small ones can be far off."}, "notes": ["The gradients are for atoms at rest. Vzz is the tensor's principal value of largest size. A coupling is the size of eQVzz/h, for the isotope's tabulated quadrupole moment Q (Stone, IAEA, INDC(NDS)-0833, 2021)."], "caution": "Some of these results are doubtful; see the notes after them.", "structure": {"cell": {"a": 3.683, "c": 20.203}, "sites": [["Sc", "6c", 0, 0, 0.2424], ["Ge", "3a", 0, 0, 0], ["P", "3b", 0, 0, 0.5]], "relaxed_in": "r²SCAN", "starting_structure": "a calculated one from the Alexandria database"}, "values": {"sites": {"Sc": {"Vzz_1e21_V_per_m2": -0.39, "asymmetry": 0.0, "Vzz_axis": "along c", "isotope": "45Sc", "quadrupole_coupling_size_MHz": 2.09, "highest_NQR_line_MHz": 0.448}, "Ge": {"Vzz_1e21_V_per_m2": -16.1, "asymmetry": 0.0, "isotope": "73Ge", "quadrupole_coupling_size_MHz": 76.2, "highest_NQR_line_MHz": 12.7}, "P": {"Vzz_1e21_V_per_m2": -0.13, "asymmetry": 0.0}}}, "ground_state": {"method": "r²SCAN", "program": "dft", "energy_above_hull_meV_per_atom": 108, "magnetic_order": "none"}, "notes_on_the_results": {"notes": ["At Ge and P, a coarser mesh of k-points may change the gradient by up to a quarter, or by 0.04 × 10²¹ V/m² where it is small.", "The remaining notes are on the crystal's structure and ground state.", "Another structure of this formula, one from Alexandria in space group Cmcm, lies 103 meV per atom below the crystal."]}, "run_times": {"this_property": ["r²SCAN single point with electric field gradients (4 atoms, 13,500 k-points): 15 s on 16 vCPUs (Intel Xeon).", "r²SCAN single point with electric field gradients (4 atoms, 5,324 k-points): 34 s on 4 vCPUs (Intel Xeon).", "Together these used 6.3 vCPU-minutes."]}}